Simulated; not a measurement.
{"formula": "SrRuO3", "space_group": "P6_3mc", "property": "refractive index and optical absorption", "method": {"name": "r²SCAN by independent particles, moved to HSE06's gap, without excitons, local fields, phonons or spin–orbit coupling", "program": "dft", "known_error": "We have no test on magnets, and in our tests on 54 other crystals with direct gaps over 1.2 eV, it missed the refractive index measured below the gap by 3% on average."}, "notes": ["The onsets share the error of HSE06's gap. In our one test on a magnet of a 4d or 5d metal HSE06's gap was about 2 eV wider than the measured one, and in 44 magnetic insulators of 3d metals it missed by 0.7 eV on average.", "The remaining notes are on the crystal's structure and ground state.", "r²SCAN can choose the wrong magnetic order, or give one to a crystal that really has none."], "caution": "Some of these results are doubtful; see the notes after them.", "structure": {"cell": {"a": 5.564, "c": 5.112}, "sites": [["Sr", "2b", "1/3", "2/3", 0], ["Ru", "2a", 0, 0, 0.1319], ["O", "6c", 0.1584, 0.8416, 0.3783]], "relaxed_in": "r²SCAN", "starting_structure": "a calculated one from the Alexandria database"}, "values": {"refractive_index_at_long_wavelengths": 2.63, "electronic_permittivity": 7.43, "refractive_index_at_589_nm": 2.75, "refractive_index_at_589_nm_by_polarisation": {"across c": 2.25, "along c": 3.77}, "birefringence_at_long_wavelengths": 1.511, "birefringence_at_589_nm": 1.528, "abbe_number": null, "onset_of_direct_absorption_at_1_per_μm_eV": 1.92, "onset_above_band_gap_eV": 0.62, "onset_of_direct_absorption_at_10_per_μm_eV": 1.95, "direct_absorption_at_589_nm_per_μm": 54, "efficiency_of_an_ideal_solar_cell_0.5_μm_thick_by_direct_absorption_percent": 16.7}, "ground_state": {"method": "r²SCAN", "program": "dft", "energy_above_hull_meV_per_atom": 95, "magnetic_order": "antiferromagnetic"}, "notes_on_the_results": {"notes": ["Every transition is moved up by 1.33 eV, which makes the least direct gap 1.63 eV, as in HSE06. The band gap in HSE06 is 1.30 eV, and without phonons nothing is absorbed between the two.", "The transition across r²SCAN's least direct gap is forbidden or nearly so: its Kane energy 2|p|²/m is under 0.01 eV. No transition at that point up to 3.0 eV higher has a mean Kane energy of 1 eV.", "Some polarisation reaches 1 per μm at 1.76 eV, and at 2.01 eV all of them do, a spread of 0.25 eV. By axis, it is first reached at 2.01 eV across c and 1.76 eV along c. In between, the strongest absorption falls back to 0.93 per μm, at 1.90 eV.", "Up to 9 eV, the mean ε₂, smoothed, has peaks of 23 at 2.0 eV, 5.9 at 3.3 eV, 3.1 at 4.1 eV and 11 at 7.4 eV.", "Light of 589 nm lies above the direct gap, so the index there is the real part of a complex one, which we haven't tested and which can change fast with the wavelength. The mean index doesn't rise from 656 nm to 486, where it is 4.02 and 1.60, so it has no Abbe number.", "The mean indices, the absorption, its onsets and the efficiency are from n and k averaged over the three principal polarisations, whose permittivities are the eigenvalues of the complex tensor. The electronic permittivity is the mean of those eigenvalues in the static limit, and so needn't be the mean index squared. At 589 nm the three polarisations have indices of 2.25, 2.25 and 3.77, and coefficients 4πk/λ of 2.3, 2.3 and 156 per μm. Where the polarisations differ much, a real film or powder can be far from their mean, depending on its grains' size and orientation. Strong transitions at lower photon energies push at least one polarisation's ε₁ near or below zero there. Local fields and those transitions' lifetimes would move and weaken that resonance, so the values at this wavelength are only rough.", "Sunlight (AM1.5G) offers 35.9 mA/cm² above the band gap of 1.30 eV, of which a film 500 nm thick on a mirror, with no reflection at its front, absorbs 18.5 by direct transitions. With only the radiative loss of a perfect absorber with that gap, a film's efficiency would be 16.7%. With so indirect a gap a real film also absorbs with a phonon's help, as silicon does, and could be far more efficient. That is as uncertain as the absorption near the edge.", "The shift exceeds the gap that it corrects, so the strength of the absorption near the edge is uncertain. Where that absorption is strong, the index is uncertain too, even at long wavelengths. In a magnet one shift for all transitions is crude, and those within an ion's own shell, which colour many such crystals, are missing. Its magnetic order, with its orbitals, has less symmetry than the given structure, and so adds to any difference between polarisations. Domains, or warmth, would average that part out.", "HSE06 can hold up moments and open a false gap in a compound of a 4d or 5d metal that is really a metal, as many ruthenates and molybdates are.", "The remaining notes are on the crystal's structure and ground state.", "The crystal lies 95 meV per atom above another structure of this formula, one from the Materials Project in space group Pnma.", "In its magnetic order, a distortion shifts atoms by up to 0.07 Å, which is averaged out in the structure that is given.", "Without a U, the gap in r²SCAN of a compound with moments on an open d shell can be several times too narrow.", "The ground state leaves out spin–orbit coupling, which is strong on Ru, and can change or remove the moments, and with them the order and any gap."]}, "run_times": {"this_property": ["HSE06 single point with band energies (20 atoms, 36 k-points, bands at 4 k-points, spin-polarised): 92 s on 16 vCPUs (AMD EPYC).", "PBEsol+U single point, 2 runs (20 atoms, 9 k-points, spin-polarised): 9 to 10 s each on 4 vCPUs (AMD EPYC).", "PBEsol+U search for the lowest filling of the orbitals (20 atoms, 9 k-points, spin-polarised, light settings): 45 s on 4 vCPUs (AMD EPYC).", "PBEsol+U single point, 3 runs (20 atoms, 9 k-points, spin-polarised): 10 to 22 s each on 4 vCPUs (AMD EPYC), summing to 44 s.", "HSE06 single point with band energies (20 atoms, 36 k-points, bands at 4 k-points, spin-polarised): 6.7 min on 16 vCPUs (AMD EPYC).", "r²SCAN single point with independent-particle optics, 2 runs (20 atoms, 500 k-points, spin-polarised): 98 s (1 k-point for the optics, 64 empty bands) and 21 min (100 empty bands) on 16 vCPUs (AMD EPYC).", "Together these used 8.3 vCPU-hours."]}}